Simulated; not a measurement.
{"material": "amorphous In₀.₈Ti₀.₂O₁.₆ on GaN", "family": "amorphous insulators on GaN and silicon carbide", "design": {"channel": "GaN", "host": "In", "guest": "Ti", "share": 0.2, "nitrogen": 0}, "what": "one cell of amorphous In₀.₈Ti₀.₂O₁.₆", "formula": "In36Ti9O72", "method": "Quenched from the melt with the learned potential PET-MAD, which also gave the vibrations, and relaxed with its cell in r²SCAN (our DFT code). The gap with vibrations is from one snapshot, so its difference from the gap at rest is noisy. A gap is at Γ. It passes over one filled level for every 20 anions, and up to as many empty ones that are spread over fewer than ten atoms. The optical permittivity is from r²SCAN in VASP.", "check_against_measurements": {"summary": "Barriers for holes were compared with 18 photoemission values from three groups, mostly of simple oxides on GaN. A change of insulator within one group's values was 0.63 eV off, against 1.03 eV for predicting no change, but among the metal oxides alone it was hardly better than predicting no change. Barriers for electrons failed the same check (1.6 eV off, no better than no change), and oxynitrides, the interface's own dipole and the other properties are unchecked.", "properties": {"barrier for holes": {"bar": "missed, with an error in a change of 0.63 eV, where 0.5 was allowed and predicting no change gives 1.03", "least_change_taken_as_resolved": "0.65 eV"}}, "failed": {"barrier for electrons": "an error in a change of 1.63 eV, against a bar of 0.50 and 1.60 for predicting no change"}}, "known_limit": "Against 12 measured cases on GaN and SiC, ten of this method's conduction edges were within about 0.8 eV, as often high as low. MgO's was about 3 eV too low, and that of an oxide of Al and Ti 1.5 eV too high. So a change in the barrier for electrons between insulators was no better than predicting none.", "caveats": ["By our own rule, a cell is partly crystallised if its cations' strongest Bragg peak is over half a perfect crystal's. Glassy ones have 0.15 to 0.4 of it, and some lie between.", "The hybrid's gaps of these glasses can miss those of real films by about 2 eV either way. Silica's is 9.9 eV against a measured 8.9 (Afanas'ev and Stesmans, 2000), and MgO's barriers on GaN are 2.3 eV for holes and 0.1 for electrons, against a measured 1.2 and 2.8 (Supardan and colleagues, 2019)."], "quench_ps": 14.4, "partly_crystallised": false, "density_g_cm3": 5.703, "optical_permittivity_zz": 4.252, "gap_ev": {"r2scan": 1.872, "hse06": 2.853, "dielectric_dependent_pbe0": 3.448, "dielectric_dependent_pbe0_with_vibrations": 3.198}, "cations": {"In": {"anions_around": 5.194, "median_bond_angstrom": 2.143}, "Ti": {"anions_around": 5.556, "median_bond_angstrom": 1.925}}, "largest_force_left_ev_angstrom": 0.042, "structure_from_learned_potential": {"lattice_angstrom": [[11.882, 0.0, 0.0], [0.0, 11.882, 0.0], [0.0, 0.0, 11.882]], "sites_fractional": [["O", 0.9664, 0.0807, 0.6448], ["O", 0.3217, 0.7161, 0.3812], ["O", 0.4908, 0.6621, 0.1346], ["O", 0.1482, 0.4617, 0.3164], ["O", 0.4279, 0.3689, 0.6361], ["O", 0.9439, 0.582, 0.9791], ["O", 0.9589, 0.3222, 0.6911], ["In", 0.9719, 0.4495, 0.8446], ["O", 0.792, 0.4538, 0.8471], ["O", 0.5642, 0.2636, 0.785], ["O", 0.003, 0.8223, 0.6104], ["O", 0.6386, 0.0378, 0.4024], ["O", 0.1353, 0.5224, 0.8771], ["O", 0.4283, 0.0583, 0.7086], ["In", 0.1215, 0.3137, 0.4115], ["O", 0.7688, 0.1536, 0.2401], ["In", 0.2287, 0.8456, 0.0195], ["In", 0.6218, 0.7124, 0.5566], ["O", 0.8616, 0.8944, 0.1938], ["Ti", 0.8932, 0.2779, 0.3034], ["O", 0.0907, 0.6354, 0.4585], ["In", 0.3069, 0.094, 0.8326], ["Ti", 0.398, 0.1384, 0.3326], ["In", 0.6851, 0.1772, 0.8813], ["In", 0.7279, 0.2981, 0.1302], ["O", 0.9565, 0.5886, 0.7325], ["In", 0.5288, 0.6871, 0.8215], ["O", 0.9098, 0.926, 0.435], ["O", 0.575, 0.8022, 0.9436], ["In", 0.9793, 0.0782, 0.4617], ["In", 0.5187, 0.5048, 0.0731], ["In", 0.1129, 0.5952, 0.0513], ["O", 0.9147, 0.3193, 0.1576], ["O", 0.1263, 0.7416, 0.7778], ["Ti", 0.8844, 0.037, 0.7693], ["Ti", 0.6748, 0.1823, 0.3816], ["In", 0.8018, 0.2747, 0.6069], ["O", 0.2348, 0.3963, 0.5167], ["O", 0.7093, 0.8296, 0.4383], ["O", 0.0232, 0.184, 0.3173], ["In", 0.2399, 0.0837, 0.5508], ["O", 0.7255, 0.7125, 0.1084], ["In", 0.2865, 0.4036, 0.2217], ["O", 0.0611, 0.3133, 0.9103], ["O", 0.6359, 0.2351, 0.5246], ["In", 0.4707, 0.651, 0.3107], ["O", 0.3204, 0.2191, 0.9455], ["O", 0.379, 0.7437, 0.7622], ["O", 0.7967, 0.6973, 0.5865], ["In", 0.0219, 0.8414, 0.1687], ["In", 0.7691, 0.7692, 0.2827], ["In", 0.1184, 0.9098, 0.7309], ["In", 0.9639, 0.7311, 0.8659], ["O", 0.7287, 0.3421, 0.3171], ["O", 0.7827, 0.7054, 0.8515], ["O", 0.4203, 0.3728, 0.111], ["O", 0.2594, 0.907, 0.5798], ["In", 0.2609, 0.6329, 0.8224], ["O", 0.1017, 0.1963, 0.5402], ["O", 0.9456, 0.3967, 0.3878], ["In", 0.7764, 0.0282, 0.1072], ["In", 0.7333, 0.4905, 0.4109], ["O", 0.7562, 0.0072, 0.9007], ["O", 0.2543, 0.9363, 0.8772], ["O", 0.3825, 0.1615, 0.4914], ["O", 0.8367, 0.1932, 0.4495], ["In", 0.9994, 0.5611, 0.3282], ["In", 0.7085, 0.863, 0.8218], ["O", 0.0605, 0.7872, 0.0074], ["O", 0.6, 0.2107, 0.0339], ["O", 0.9601, 0.9077, 0.8243], ["O", 0.2362, 0.5692, 0.6437], ["O", 0.493, 0.8321, 0.5073], ["Ti", 0.5961, 0.7926, 0.0969], ["O", 0.1759, 0.0788, 0.7174], ["In", 0.5263, 0.4326, 0.7739], ["O", 0.7659, 0.4417, 0.5748], ["In", 0.1676, 0.0908, 0.2231], ["O", 0.1706, 0.0197, 0.392], ["O", 0.8322, 0.6135, 0.3313], ["Ti", 0.0564, 0.2112, 0.7229], ["O", 0.4185, 0.9786, 0.3551], ["O", 0.5857, 0.8173, 0.7065], ["O", 0.3471, 0.097, 0.178], ["Ti", 0.5631, 0.9058, 0.3906], ["O", 0.5708, 0.5422, 0.9122], ["In", 0.25, 0.5612, 0.4385], ["O", 0.7752, 0.1595, 0.735], ["O", 0.9876, 0.1307, 0.8436], ["In", 0.0731, 0.6582, 0.6254], ["O", 0.0523, 0.669, 0.203], ["In", 0.9857, 0.2049, 0.0197], ["O", 0.8116, 0.1821, 0.014], ["O", 0.3536, 0.4702, 0.8217], ["O", 0.6871, 0.4634, 0.1002], ["O", 0.2007, 0.3023, 0.7347], ["O", 0.1914, 0.8959, 0.1926], ["O", 0.6312, 0.9387, 0.1171], ["In", 0.7661, 0.5735, 0.985], ["In", 0.7819, 0.5642, 0.7043], ["In", 0.4369, 0.2028, 0.0769], ["In", 0.2682, 0.8753, 0.3825], ["O", 0.3804, 0.5027, 0.3299], ["In", 0.418, 0.8825, 0.6621], ["O", 0.5963, 0.5992, 0.4233], ["O", 0.1907, 0.4373, 0.082], ["Ti", 0.281, 0.4131, 0.6598], ["O", 0.5705, 0.8019, 0.2735], ["O", 0.2703, 0.6785, 0.9994], ["O", 0.2587, 0.2414, 0.3051], ["Ti", 0.858, 0.8455, 0.556], ["In", 0.2305, 0.3744, 0.9214], ["O", 0.5264, 0.2048, 0.3012], ["O", 0.5975, 0.5805, 0.6916], ["In", 0.4979, 0.2046, 0.6253], ["O", 0.7966, 0.9282, 0.6701], ["O", 0.053, 0.0685, 0.0982]]}, "structure_after_r2scan": {"lattice_angstrom": [[12.054, 0.058, 0.14], [0.058, 11.735, 0.027], [0.14, 0.027, 11.767]], "sites_fractional": [["O", 0.9749, 0.0686, 0.6444], ["O", 0.3214, 0.7146, 0.3839], ["O", 0.4882, 0.664, 0.1362], ["O", 0.1476, 0.4644, 0.3166], ["O", 0.4294, 0.3693, 0.6315], ["O", 0.9421, 0.5836, 0.9857], ["O", 0.9602, 0.3206, 0.6914], ["In", 0.9725, 0.4489, 0.8493], ["O", 0.7952, 0.4511, 0.8545], ["O", 0.5669, 0.2637, 0.7805], ["O", 0.9992, 0.8213, 0.608], ["O", 0.6257, 0.0421, 0.4167], ["O", 0.1319, 0.5236, 0.8782], ["O", 0.4273, 0.0599, 0.7037], ["In", 0.1194, 0.3141, 0.4117], ["O", 0.7645, 0.1496, 0.2398], ["In", 0.2362, 0.8424, 0.0191], ["In", 0.6219, 0.7136, 0.5589], ["O", 0.8607, 0.8976, 0.1811], ["Ti", 0.8949, 0.2765, 0.3055], ["O", 0.0902, 0.6358, 0.4589], ["In", 0.307, 0.0938, 0.8313], ["Ti", 0.4025, 0.1401, 0.3303], ["In", 0.6893, 0.1856, 0.8785], ["In", 0.7298, 0.2991, 0.1324], ["O", 0.9548, 0.5891, 0.7357], ["In", 0.527, 0.6879, 0.8264], ["O", 0.91, 0.9198, 0.4261], ["O", 0.5734, 0.8047, 0.9472], ["In", 0.9843, 0.0716, 0.4602], ["In", 0.5176, 0.5041, 0.0764], ["In", 0.111, 0.5987, 0.0542], ["O", 0.915, 0.3151, 0.1562], ["O", 0.1261, 0.7438, 0.7748], ["Ti", 0.884, 0.0352, 0.7681], ["Ti", 0.6731, 0.1813, 0.379], ["In", 0.8056, 0.2762, 0.6025], ["O", 0.2367, 0.3918, 0.5138], ["O", 0.7056, 0.8326, 0.4358], ["O", 0.0262, 0.1839, 0.3164], ["In", 0.2412, 0.0878, 0.5497], ["O", 0.7218, 0.7149, 0.1121], ["In", 0.2846, 0.4039, 0.2191], ["O", 0.0635, 0.3066, 0.9066], ["O", 0.6408, 0.2445, 0.5225], ["In", 0.4714, 0.6479, 0.3156], ["O", 0.3212, 0.2184, 0.9455], ["O", 0.3815, 0.7346, 0.7564], ["O", 0.7952, 0.6982, 0.5861], ["In", 0.0249, 0.8579, 0.1632], ["In", 0.7747, 0.7752, 0.281], ["In", 0.1122, 0.9123, 0.7237], ["In", 0.9645, 0.7306, 0.8701], ["O", 0.7336, 0.3427, 0.3189], ["O", 0.7822, 0.7045, 0.8543], ["O", 0.4155, 0.3725, 0.1041], ["O", 0.2582, 0.9079, 0.5805], ["In", 0.2588, 0.6322, 0.82], ["O", 0.1003, 0.1972, 0.5433], ["O", 0.9462, 0.397, 0.387], ["In", 0.7668, 0.0278, 0.0989], ["In", 0.7342, 0.4926, 0.4124], ["O", 0.752, 0.0083, 0.9022], ["O", 0.2685, 0.9314, 0.8752], ["O", 0.3832, 0.1653, 0.4894], ["O", 0.8396, 0.1863, 0.448], ["In", 0.9995, 0.5659, 0.329], ["In", 0.7055, 0.8629, 0.8224], ["O", 0.0679, 0.7908, 0.0049], ["O", 0.6037, 0.2125, 0.0339], ["O", 0.9571, 0.905, 0.8262], ["O", 0.2347, 0.5676, 0.6406], ["O", 0.4898, 0.8299, 0.5098], ["Ti", 0.5923, 0.7941, 0.1027], ["O", 0.1765, 0.0791, 0.7206], ["In", 0.5213, 0.4336, 0.7709], ["O", 0.774, 0.4458, 0.576], ["In", 0.1744, 0.0917, 0.2228], ["O", 0.1664, 0.0188, 0.3947], ["O", 0.8334, 0.6161, 0.3315], ["Ti", 0.0591, 0.2123, 0.7253], ["O", 0.4146, 0.9785, 0.3564], ["O", 0.5833, 0.821, 0.7092], ["O", 0.3525, 0.0967, 0.1766], ["Ti", 0.5585, 0.9056, 0.3929], ["O", 0.5668, 0.5376, 0.9122], ["In", 0.2486, 0.5603, 0.4383], ["O", 0.78, 0.1595, 0.7316], ["O", 0.9838, 0.128, 0.8443], ["In", 0.0724, 0.6565, 0.6269], ["O", 0.0483, 0.6793, 0.2041], ["In", 0.9849, 0.1986, 0.0203], ["O", 0.8126, 0.1851, 0.0108], ["O", 0.3499, 0.468, 0.8189], ["O", 0.684, 0.4655, 0.1056], ["O", 0.2026, 0.3005, 0.7346], ["O", 0.1969, 0.8966, 0.1928], ["O", 0.6228, 0.9429, 0.1263], ["In", 0.7664, 0.5755, 0.9907], ["In", 0.7824, 0.5649, 0.7099], ["In", 0.441, 0.2018, 0.0707], ["In", 0.2669, 0.8749, 0.3828], ["O", 0.3802, 0.4995, 0.3267], ["In", 0.4133, 0.8822, 0.6655], ["O", 0.5948, 0.5963, 0.4277], ["O", 0.1842, 0.4352, 0.0837], ["Ti", 0.2829, 0.4107, 0.6563], ["O", 0.5643, 0.7998, 0.277], ["O", 0.2713, 0.6723, 0.9988], ["O", 0.259, 0.2397, 0.3047], ["Ti", 0.8577, 0.8437, 0.5542], ["In", 0.2288, 0.3741, 0.9222], ["O", 0.5297, 0.2079, 0.2971], ["O", 0.6011, 0.581, 0.6936], ["In", 0.5019, 0.2041, 0.6196], ["O", 0.7966, 0.9276, 0.6706], ["O", 0.0585, 0.0623, 0.101]]}, "run_times": ["r²SCAN and HSE06 on the channel's crystal in our DFT code (4 atoms): 11 s on 16 vCPUs (Intel Xeon).", "melt, quench and vibrations of the glass with PET-MAD, 6 runs (117 atoms): 2,919 to 3,316 s each on 4 vCPUs (AMD EPYC).", "r²SCAN relaxation of the glass in our DFT code, 6 runs (117 atoms): 172 to 987 s each on 16 vCPUs (AMD EPYC, Intel Xeon).", "levels of the glass in our DFT code, once with HSE06 and twice with dielectric-dependent PBE0, 6 runs (117 atoms): 412 to 1,124 s each on 16 vCPUs (AMD EPYC, Intel Xeon).", "melt and quench of the insulator on the channel with PET-MAD, 10 runs (294 atoms): 787 to 2,354 s each on 16 vCPUs (AMD EPYC, Intel Xeon).", "r²SCAN relaxation of the stack in our DFT code, 10 runs (384 atoms): 371 to 877 s each on 16 vCPUs (AMD EPYC, Intel Xeon)."]}